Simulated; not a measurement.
{"formula": "CaTi2IrO8", "space_group": "Cmmm", "property": "magnetic ordering temperature, exchange couplings and magnons", "method": {"name": "r²SCAN linear response, with a classical Monte Carlo", "program": "The DFT code and UppASD 6.0.2", "known_error": "On insulators it came within a fifth of the measured ordering temperature for 10 of 16 in our first test, but within a quarter for only 3 of 11 in a second, where it gave 0.5 to 5 times the measured one."}, "notes": ["The spins are turned slightly, with all the electrons free to relax, and the energy is mapped on E = −Σ J e·e over pairs of unit vectors, so a positive J favours parallel spins.", "The magnons are from linear spin-wave theory without anisotropy.", "The response is on a k-mesh of 125 points, with 252 empty bands and a smearing of 0.05 eV.", "Moments on 4d and 5d elements, here Ir, often shrink when they're turned far, which this model leaves out. Of the insulators on which we first tested this response against measurement, only one had such spins.", "The Curie–Weiss temperature is much rougher than an ordering temperature, and can have the wrong sign where couplings compete.", "A coupling's neighbours are the number of such pairs that an atom of its first site has, on average.", "With the same couplings, quantum spins S would have mean-field and Curie–Weiss temperatures (S + 1)/S times as large as these classical ones.", "An element's sites are numbered as they come in the structure.", "The values leave out spin–orbit coupling.", "The remaining notes are on the crystal's structure and ground state.", "The ground state's two gaps alone don't show whether spin–orbit coupling has inverted the bands.", "The magnetic orders were compared without spin–orbit coupling, which is strong on Ir, and can change which is lowest.", "r²SCAN can choose the wrong magnetic order, or give one to a crystal that really has none."], "caution": "Some of these results are doubtful; see the notes after them.", "structure": {"cell": {"a": 6.522, "b": 6.732, "c": 6.237}, "sites": [["Ca", "2a", 0, 0, 0], ["Ti", "4l", 0, 0.5, 0.2387], ["Ir", "2d", 0, 0, 0.5], ["O", "4i", 0, 0.3254, 0], ["O", "4j", 0, 0.2896, 0.5], ["O", "8o", 0.2107, 0, 0.2874]], "relaxed_in": "r²SCAN", "starting_structure": "a calculated one from the Alexandria database"}, "values": {"neel_temperature_K": 252, "mean_field_temperature_K": 430, "curie_weiss_temperature_K": -428, "model_keeps_the_order": true, "magnon_bandwidth_meV": 103, "fastest_magnon_speed_km_per_s": 51, "slowest_magnon_speed_km_per_s": 15, "mean_spins_with_what_they_induce_μB": {"Ir": 2.31}, "chief_couplings": [{"pair": "Ir–Ir", "distance_Å": 4.69, "neighbours": 4, "spins": "opposed", "J_meV": -26.9}, {"pair": "Ir–Ir", "distance_Å": 6.52, "neighbours": 2, "spins": "parallel", "J_meV": -1.9}, {"pair": "Ir–Ir", "distance_Å": 9.02, "neighbours": 4, "spins": "opposed", "J_meV": -0.46}, {"pair": "Ir–Ir", "distance_Å": 9.37, "neighbours": 4, "spins": "parallel", "J_meV": 1.0}]}, "ground_state": {"method": "r²SCAN", "program": "dft", "energy_above_hull_meV_per_atom": 105, "magnetic_order": "antiferromagnetic"}, "notes_on_the_results": {"notes": ["In this calculation it is an insulator, with a gap of 0.24 eV. That is judged on a k-mesh, between whose points so narrow a gap may close. The moment on O3 (0.15 μB) counts as induced, and not as a spin.", "All of one atom's couplings add up to: Ir +111 meV. In such a sum each counts as positive where it favours this order. The model fades them out between 7 and 14 Å, and each sum is of the faded ones, though the chief couplings are given whole. In the model, parallel spins lie 111 meV per spin above this order, with the structure held.", "In the model this order is stable against every small turn, so no spiral, canting or other order lies lower.", "The remaining notes are on the crystal's structure and ground state.", "Without a U, the gap in r²SCAN of a compound with moments on an open d shell can be several times too narrow."]}, "run_times": {"this_property": ["r²SCAN single point (24 atoms, 72 k-points, spin-polarised, light settings): 8 s on 16 vCPUs (AMD EPYC).", "r²SCAN single point with exchange couplings (24 atoms, 5×5×5 k-mesh, spin-polarised): 4.8 min on 16 vCPUs (AMD EPYC).", "UppASD, classical Heisenberg Monte Carlo temperature scan with the model's ground state and spin waves (2 spins and 76 couplings per cell, supercells of some thousands of spins): 25 s on 16 vCPUs (AMD EPYC).", "Together these used 86 vCPU-minutes."]}}